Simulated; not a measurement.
{"formula": "CuP4S3Br", "space_group": "Cmce", "property": "electric field gradients and quadrupole couplings", "method": {"name": "r²SCAN+rVV10", "program": "dft", "known_error": "In our tests on 74 crystals, 83 quadrupole couplings of various elements lay typically 10% from the measured ones, and within 25% four times in five, though small ones can be far off."}, "notes": ["The gradients are for atoms at rest. Vzz is the tensor's principal value of largest size. A coupling is the size of eQVzz/h, for the isotope's tabulated quadrupole moment Q (Stone, IAEA, INDC(NDS)-0833, 2021). A site's number counts its element's sites in the structure's order.", "The remaining notes are on the crystal's structure and ground state.", "r²SCAN binds monovalent Cu in halides too weakly against divalent Cu and the metal, by 0.3 to 0.5 eV for each Cu atom in our tests against measurement. So it makes the real CuCl, CuBr and CuI unstable, and halides with less Cu too stable.", "r²SCAN+rVV10 puts Cu's and Ag's filled d levels too high, so such a compound's gap is typically 0.6 to 1.1 eV too narrow, and can close."], "caution": "Some of these results are doubtful; see the notes after them.", "structure": {"cell": {"a": 7.532, "b": 21.944, "c": 10.105}, "sites": [["Cu", "8d", 0.1894, 0, 0], ["P", "8f", 0, 0.1202, 0.28], ["P", "8f", 0, 0.2172, 0.5328], ["P", "16g", 0.1476, 0.082, 0.4573], ["S", "8f", 0, 0.2138, 0.3234], ["S", "16g", 0.2149, 0.1577, 0.5717], ["Br", "8f", 0, 0.0298, 0.8131]], "relaxed_in": "r²SCAN+rVV10", "starting_structure": "a calculated one from the Materials Project"}, "values": {"sites": {"Cu": {"Vzz_1e21_V_per_m2": -1.19, "asymmetry": 0.82, "Vzz_axis": "along c", "isotope": "63Cu", "quadrupole_coupling_size_MHz": 6.34, "highest_NQR_line_MHz": 3.5}, "P1": {"Vzz_1e21_V_per_m2": 7.32, "asymmetry": 0.8}, "P2": {"Vzz_1e21_V_per_m2": -11.3, "asymmetry": 0.04}, "P3": {"Vzz_1e21_V_per_m2": 7.71, "asymmetry": 0.78}, "S1": {"Vzz_1e21_V_per_m2": -18.2, "asymmetry": 0.91, "isotope": "33S", "quadrupole_coupling_size_MHz": 30.6, "highest_NQR_line_MHz": 17.3}, "S2": {"Vzz_1e21_V_per_m2": -19.0, "asymmetry": 0.85, "isotope": "33S", "quadrupole_coupling_size_MHz": 31.9, "highest_NQR_line_MHz": 17.8}, "Br": {"Vzz_1e21_V_per_m2": 18.4, "asymmetry": 0.8, "isotope": "79Br", "quadrupole_coupling_size_MHz": 138, "highest_NQR_line_MHz": 75.8}}}, "ground_state": {"method": "r²SCAN+rVV10", "program": "dft", "energy_above_hull_meV_per_atom": 2, "magnetic_order": "none"}, "notes_on_the_results": {"notes": ["By Löwdin's projections, Cu's d orbitals hold 9.76 electrons, and dxy + dx²−y² − (dxz + dyz)/2 − dz² is −0.05, with z along the axis of Vzz. These counts move charge from anions to cations, so they compare only between sites with like neighbours, and to about 0.03 electron. A positive imbalance makes Vzz more positive, but uneven p orbitals, which aren't counted, often outweigh it.", "Where the asymmetry is near 1, Vzz's sign and axis say little."]}, "run_times": {"this_property": ["r²SCAN+rVV10 single point with electric field gradients (36 atoms, 48 k-points): 27 s on 16 vCPUs (AMD EPYC).", "r²SCAN+rVV10 single point (36 atoms, 48 k-points): 33 s on 16 vCPUs (AMD EPYC).", "Together these used 16 vCPU-minutes."]}}